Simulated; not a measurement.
{"formula": "Ba20PtRu11O48", "space_group": "Pm", "property": "relaxed structure and formation energy", "method": {"name": "r²SCAN", "program": "dft", "known_error": "On oxides and halides in our tests, it missed measured formation enthalpies by 0.07 eV per atom and volumes by 1% on average. Its competing phases and elements may have used any of our builds. Put on one zero, their energies agreed within 0.13 meV per atom in nine of ten, but about one magnetic run in fifty ended in another state."}, "notes": ["The values with spin–orbit coupling rest on a further run, with no atom moved and the spins started along c. All the others leave it out.", "The hull is built from a list of measured and predicted phases of these elements, in the same method. Most of those were relaxed by a learned potential and then loosely by DFT, which in a few left the potential's cell as it was.", "In our tests the cohesive energies of 22 transition metals missed by 0.4 eV per atom on average, and a compound carries its elements' errors in proportion.", "A label such as Ba1 counts that element's sites, in the structure's order.", "The formation energy is relative to bcc Ba, fcc Pt, hcp Ru and O₂ molecules.", "Our list of phases has no other structure of this formula, so none was compared.", "The relaxed crystal is itself among the listed phases, one from the Materials Project.", "Its gap is called direct or indirect in the zone of the magnetic cell, which is twice as large as the crystal's primitive cell and folds its bands.", "The magnetic orders were compared without spin–orbit coupling, which is strong on Ru, and can change which is lowest.", "r²SCAN can choose the wrong magnetic order, or give one to a crystal that really has none."], "caution": "Some of these results are doubtful; see the notes after them.", "structure": {"cell": {"a": 10.907, "b": 5.917, "c": 19.783, "beta": 90.2}, "sites": [["Ba", "1a", 0, 0, 0], ["Ba", "1a", 0.016, 0, 0.3739], ["Ba", "1a", 0.153, 0, 0.5704], ["Ba", "1a", 0.1772, 0, 0.1674], ["Ba", "1a", 0.3127, 0, 0.7742], ["Ba", "1a", 0.5036, 0, 0.9857], ["Ba", "1a", 0.5175, 0, 0.6144], ["Ba", "1a", 0.6533, 0, 0.4185], ["Ba", "1a", 0.6741, 0, 0.8172], ["Ba", "1a", 0.8142, 0, 0.2115], ["Ba", "1b", 0.0876, 0.5, 0.7137], ["Ba", "1b", 0.2297, 0.5, 0.3167], ["Ba", "1b", 0.2448, 0.5, 0.9195], ["Ba", "1b", 0.3832, 0.5, 0.1109], ["Ba", "1b", 0.4006, 0.5, 0.4885], ["Ba", "1b", 0.5877, 0.5, 0.2708], ["Ba", "1b", 0.7275, 0.5, 0.6689], ["Ba", "1b", 0.7465, 0.5, 0.0656], ["Ba", "1b", 0.8832, 0.5, 0.8738], ["Ba", "1b", 0.8997, 0.5, 0.499], ["Pt", "1a", 0.4173, 0, 0.2979], ["Ru", "1a", 0.0058, 0, 0.8125], ["Ru", "1a", 0.3171, 0, 0.423], ["Ru", "1a", 0.5083, 0, 0.1694], ["Ru", "1a", 0.8208, 0, 0.5688], ["Ru", "1a", 0.915, 0, 0.6872], ["Ru", "1b", 0.0782, 0.5, 0.0693], ["Ru", "1b", 0.3947, 0.5, 0.6747], ["Ru", "1b", 0.4847, 0.5, 0.7993], ["Ru", "1b", 0.5794, 0.5, 0.9167], ["Ru", "1b", 0.8956, 0.5, 0.3128], ["Ru", "1b", 0.9851, 0.5, 0.1874], ["O", "1a", 0.089, 0, 0.7173], ["O", "1a", 0.2411, 0, 0.3271], ["O", "1a", 0.3933, 0, 0.0995], ["O", "1a", 0.42, 0, 0.4992], ["O", "1a", 0.5921, 0, 0.2645], ["O", "1a", 0.7387, 0, 0.6647], ["O", "1a", 0.894, 0, 0.8833], ["O", "1a", 0.9199, 0, 0.4906], ["O", "1b", 0.0098, 0.5, 0.3832], ["O", "1b", 0.1615, 0.5, 0.165], ["O", "1b", 0.3109, 0.5, 0.7695], ["O", "1b", 0.4807, 0.5, 0.9949], ["O", "1b", 0.5073, 0.5, 0.604], ["O", "1b", 0.6615, 0.5, 0.8212], ["O", "1b", 0.8114, 0.5, 0.2178], ["O", "1b", 0.9796, 0.5, 0.9905], ["O", "2c", 0.0085, 0.2721, 0.2594], ["O", "2c", 0.1053, 0.2327, 0.8451], ["O", "2c", 0.1829, 0.2686, 0.0388], ["O", "2c", 0.2142, 0.2311, 0.4531], ["O", "2c", 0.2954, 0.2676, 0.642], ["O", "2c", 0.395, 0.227, 0.2231], ["O", "2c", 0.4363, 0.2309, 0.3739], ["O", "2c", 0.4579, 0.2632, 0.8704], ["O", "2c", 0.5081, 0.2713, 0.7276], ["O", "2c", 0.6066, 0.2333, 0.137], ["O", "2c", 0.6852, 0.2688, 0.9467], ["O", "2c", 0.7162, 0.2315, 0.538], ["O", "2c", 0.7968, 0.2677, 0.3461], ["O", "2c", 0.8922, 0.2279, 0.7594], ["O", "2c", 0.9414, 0.237, 0.616], ["O", "2c", 0.9578, 0.2634, 0.1158]], "relaxed_in": "r²SCAN", "before_relaxation": {"source": "a calculated one from the Materials Project", "space_group": "Pm", "cell": {"a": 11.024, "b": 5.988, "c": 20.12, "beta": 90.3}, "sites": [["Ba", "1a", 0, 0, 0], ["Ba", "1a", 0.0118, 0, 0.3755], ["Ba", "1a", 0.148, 0, 0.5708], ["Ba", "1a", 0.172, 0, 0.1715], ["Ba", "1a", 0.3106, 0, 0.7757], ["Ba", "1a", 0.5002, 0, 0.9896], ["Ba", "1a", 0.5127, 0, 0.6158], ["Ba", "1a", 0.6498, 0, 0.4206], ["Ba", "1a", 0.6718, 0, 0.819], ["Ba", "1a", 0.8106, 0, 0.2148], ["Ba", "1b", 0.0846, 0.5, 0.7148], ["Ba", "1b", 0.2251, 0.5, 0.3189], ["Ba", "1b", 0.2457, 0.5, 0.9209], ["Ba", "1b", 0.3833, 0.5, 0.1144], ["Ba", "1b", 0.3968, 0.5, 0.4903], ["Ba", "1b", 0.5848, 0.5, 0.2758], ["Ba", "1b", 0.7248, 0.5, 0.6712], ["Ba", "1b", 0.746, 0.5, 0.069], ["Ba", "1b", 0.8838, 0.5, 0.8754], ["Ba", "1b", 0.8956, 0.5, 0.5001], ["Pt", "1a", 0.4144, 0, 0.3004], ["Ru", "1a", 0.0026, 0, 0.8141], ["Ru", "1a", 0.3143, 0, 0.4239], ["Ru", "1a", 0.5051, 0, 0.1731], ["Ru", "1a", 0.8198, 0, 0.5722], ["Ru", "1a", 0.9123, 0, 0.6875], ["Ru", "1b", 0.0764, 0.5, 0.0724], ["Ru", "1b", 0.3928, 0.5, 0.6762], ["Ru", "1b", 0.4835, 0.5, 0.8029], ["Ru", "1b", 0.5761, 0.5, 0.9183], ["Ru", "1b", 0.8928, 0.5, 0.3139], ["Ru", "1b", 0.9831, 0.5, 0.1873], ["O", "1a", 0.0857, 0, 0.7206], ["O", "1a", 0.2374, 0, 0.3285], ["O", "1a", 0.3884, 0, 0.1036], ["O", "1a", 0.4188, 0, 0.4996], ["O", "1a", 0.5896, 0, 0.2678], ["O", "1a", 0.7349, 0, 0.6646], ["O", "1a", 0.8893, 0, 0.8852], ["O", "1a", 0.9169, 0, 0.4928], ["O", "1b", 0.0068, 0.5, 0.3854], ["O", "1b", 0.1617, 0.5, 0.1647], ["O", "1b", 0.3102, 0.5, 0.7696], ["O", "1b", 0.4788, 0.5, 0.9975], ["O", "1b", 0.5063, 0.5, 0.6051], ["O", "1b", 0.661, 0.5, 0.8258], ["O", "1b", 0.8094, 0.5, 0.2205], ["O", "1b", 0.9783, 0.5, 0.9929], ["O", "2c", 0.0053, 0.2754, 0.2612], ["O", "2c", 0.1029, 0.2324, 0.8484], ["O", "2c", 0.1814, 0.2728, 0.0386], ["O", "2c", 0.2107, 0.2322, 0.4537], ["O", "2c", 0.2928, 0.2676, 0.6419], ["O", "2c", 0.3912, 0.2283, 0.2264], ["O", "2c", 0.4346, 0.2329, 0.3756], ["O", "2c", 0.4581, 0.2622, 0.8745], ["O", "2c", 0.505, 0.2743, 0.7292], ["O", "2c", 0.6044, 0.2342, 0.141], ["O", "2c", 0.6816, 0.2723, 0.952], ["O", "2c", 0.7141, 0.2276, 0.5384], ["O", "2c", 0.7934, 0.2675, 0.3483], ["O", "2c", 0.8906, 0.2261, 0.7614], ["O", "2c", 0.9375, 0.238, 0.6156], ["O", "2c", 0.9579, 0.2634, 0.1158]]}}, "values": {"formation_energy_eV_per_atom": -2.21, "energy_above_hull_meV_per_atom": 0, "cohesive_energy_eV_per_atom": 5.36, "band_gap_eV": 0.64, "gap_is_direct": true, "least_direct_gap_eV": 0.64, "density_g_per_cm3": 6.27, "volume_Å3_per_atom": 15.96, "magnetic_order": "antiferromagnetic", "kind_of_order_is_decided_in_this_method": false, "net_moment_μB_per_formula_unit": 0.0, "formation_energy_with_spin_orbit_eV_per_atom": -2.211, "band_gap_with_spin_orbit_eV": 0.63, "dimensions_of_bonding": 3, "is_polar": true, "nearest_neighbours_Å": {"Ru–O": 1.86, "Pt–O": 2.01, "Ba–O": 2.51}, "neighbours": {"Ba1, Ba6, Ba15 and Ba20": "7 O at 2.56 to 2.97 Å [2 more O at 3.48 to 3.55 Å]", "Ba2, Ba7, Ba14 and Ba19": "10 O at 2.51 to 3.00 Å", "Ba3, Ba13 and Ba18": "9 O at 2.61 to 3.24 Å", "Ba4, Ba9 and Ba17": "12 O at 2.72 to 3.23 Å [BaO₁₂ anticuboctahedron]", "Ba5, Ba10 and Ba11": "11 O at 2.64 to 3.10 Å", "Ba8": "9 O at 2.65 to 3.23 Å", "Ba12": "12 O at 2.74 to 3.14 Å [BaO₁₂ anticuboctahedron]", "Ba16": "11 O at 2.66 to 3.09 Å", "Pt": "6 O (3 at 2.01, 1 at 2.02 and 2 at 2.04 Å) [PtO₆ octahedron, angles 83 to 99°]", "Ru1, Ru3 and Ru7": "6 O (3 at 1.86 to 1.87 and 3 at 2.09 to 2.11 Å) [RuO₆ octahedron, uneven bonds, angles 79 to 98°]", "Ru2 and Ru10": "6 O at 1.86 to 2.12 Å [RuO₆ octahedron, uneven bonds, angles 79 to 97°]", "Ru4, Ru5, Ru6, Ru8, Ru9 and Ru11": "6 O at 1.88 to 2.14 Å and 1 Ru at 2.54 to 2.56 Å [RuO₆ octahedron, uneven bonds, angles 82 to 95°]", "O1, O10, O11, O15, O17, O24, O25, O30, O31 and O32": "2 Ru at 1.98 to 2.14 Å (76 to 82° apart) and 4 Ba at 2.65 to 3.09 Å", "O2 and O5": "1 Pt at 2.01 to 2.02 Å, 1 Ru at 2.07 to 2.09 Å (Pt–O–Ru 83°) and 4 Ba (1 at 2.63 to 2.64 and 3 at 2.96 to 3.23 Å)", "O3, O7, O9, O13, O18, O19, O20, O27, O28 and O29": "1 Ru at 1.86 to 1.88 Å and 4 Ba at 2.56 to 3.14 Å", "O4, O8, O12 and O16": "1 Ru at 1.88 to 1.89 Å and 5 Ba (1 at 2.51 to 2.54 and 4 at 2.95 to 3.24 Å)", "O6 and O14": "2 Ru at 1.97 to 2.10 Å (77 to 78° apart) and 4 Ba (1 at 2.61 to 2.63 and 3 at 2.96 to 3.10 Å)", "O21 and O26": "1 Ru at 1.86 Å and 4 Ba (1 at 2.61 to 2.63 and 3 at 2.95 to 3.09 Å)", "O22 and O23": "1 Pt at 2.01 to 2.04 Å, 1 Ru at 2.11 to 2.12 Å (Pt–O–Ru 81 to 83°) and 4 Ba at 2.75 to 3.07 Å"}, "shortest_distances_of_other_pairs_Å": {"Pt–Ru": 2.71, "Ba–Ru": 3.35, "Ba–Pt": 3.5, "Ba–Ba": 3.82}, "lowest_mixture_of_other_formulas": [{"formula": "Ba5Ru3O12", "space_group": "Pnma", "share_of_atoms": 0.792, "formation_energy_eV_per_atom": -2.221, "structure_is_by_analogy": true}, {"formula": "Ba5Ru2O10", "space_group": "C222_1", "share_of_atoms": 0.106, "formation_energy_eV_per_atom": -2.357, "structure_is_by_analogy": true}, {"formula": "BaPtO3", "space_group": "P6_3cm", "share_of_atoms": 0.062, "formation_energy_eV_per_atom": -1.738, "structure_is_by_analogy": true}, {"formula": "Ba4Ru3O12", "space_group": "R-3m", "share_of_atoms": 0.04, "formation_energy_eV_per_atom": -2.063, "structure_is_from": "our own calculations"}], "energy_above_that_mixture_meV_per_atom": -11}, "notes_on_the_results": {"notes": ["DFT reaches this structure both by itself and after a learned potential has taken the relaxation's first steps. No distortion of lower symmetry was looked for, except any that an order of spins or orbitals brings, so the crystal may be unstable against one.", "Through its 7 to 12 O, each Ba shares faces with 1 to 7 Ba, 0 to 2 Pt and 2 to 6 Ru, edges with 0 to 7 Ba, and corners with 5 to 9 Ba, 0 to 2 Pt and 1 to 4 Ru. Through its 6 O, Pt shares faces with 6 Ba and 2 Ru, and corners with 6 Ba. Through its 6 O, each Ru shares faces with 6 to 7 Ba, 0 to 1 Pt and 0 to 2 Ru, and corners with 4 to 6 Ba.", "The Ba₅Ru₂O₁₀ in the mixture lies 10 meV per atom below a measured form, which is in space group P6_3/mmc (COD 4030644).", "The magnetic order is undecided, since the lowest states are too close to rank with confidence.", "Without a U, the gap in r²SCAN of a compound with moments on an open d shell can be several times too narrow."]}, "run_times": {"relaxation_and_ground_state": ["The learned potential PET-MAD, first guess at the structure, which DFT may not use (80 atoms): 21 s on 4 vCPUs (Intel Xeon).", "r²SCAN single point, 131 runs: from 26 s (80 atoms, 8 k-points, spin-polarised) to 11 min (160 atoms, 24 k-points, spin-polarised) on 16 vCPUs, summing to 5.2 h.", "r²SCAN relaxation, 12 runs (spin-polarised): from 77 s (80 atoms, 18 k-points, 2 steps) to 24 min (160 atoms, 9 k-points, 17 steps) on 16 vCPUs, summing to 85 min.", "r²SCAN single point with band energies, 3 runs (160 atoms, spin-polarised): from 3.6 min (6 k-points, bands at 11 k-points) to 17 min (20 k-points, bands at 43 k-points) on 16 vCPUs (AMD EPYC), summing to 38 min.", "r²SCAN+SOC single point with band energies (160 atoms, 6 k-points, bands at 11 k-points): 15 min on 32 vCPUs (Intel Xeon).", "Together these used 124 vCPU-hours."]}}